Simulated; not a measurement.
{"formula": "Bi4O4Se3", "space_group": "Amm2", "property": "surface energy and band edges", "of": {"face": "(1 0 2)", "terminations": ["O, with Bi at 0.37 Å beneath it as cut", "O, with BiSe at 0.64 Å beneath it as cut"]}, "method": {"name": "r²SCAN on a slab, with HSE06 for the band edges that are marked so", "program": "dft", "known_error": "We haven't tested such a face's values against measurement."}, "notes": ["The cut breaks 9.5 Bi–Se (3.10 to 3.34 Å), 4.8 Bi–O (2.36 to 2.46 Å) and 2.4 Se–Se (3.06 Å) bonds per nm², for the two new faces together.", "The slab's two sides differ, so its energy and stress are their means, and any pair of numbers is in the order of the terminations.", "The slab is bare and stoichiometric. A learned potential (PET-OMat) chose its cut and starting positions, from which r²SCAN relaxed it, with its middle held. A reconstruction may have been missed.", "The remaining notes are on the crystal's structure and ground state.", "The ground state's two gaps alone don't show whether spin–orbit coupling has inverted the bands.", "Without spin–orbit coupling, the gap in r²SCAN of a compound of Pb, Bi or Po can be far wider than the real one, as it is in PbTe and Bi₂Te₃.", "With spin–orbit coupling a gap in r²SCAN is usually too narrow, unless the bands are inverted, so it needn't be nearer the real one than the gap without."], "caution": "Some of these results are doubtful; see the notes after them.", "values": {"mean_surface_energy_J_per_m2": 0.34, "ionisation_energy_eV": null, "electron_affinity_eV": null, "mean_tensile_surface_stress_averaged_over_directions_N_per_m": 0.1, "outer_atoms_move_out_from_slab_middle_A": [{"O": -0.13}, {"O": -0.21}]}, "structure": {"cell": {"a": 8.379, "b": 3.923, "c": 13.282}, "sites": [["Bi", "2a", 0, 0, 0], ["Bi", "2b", 0.5, 0, 0.0165], ["Bi", "4c", 0.2324, 0, 0.6879], ["O", "2a", 0, 0, 0.5824], ["O", "2b", 0.5, 0, 0.612], ["O", "4c", 0.2402, 0, 0.0848], ["Se", "2a", 0, 0, 0.2969], ["Se", "4c", 0.3542, 0, 0.3516]], "relaxed_in": "r²SCAN", "starting_structure": "a calculated one, made by putting other elements into a structure from the Materials Project or the Crystallography Open Database and relaxing it with the learned potential PET-OMat", "slab": {"atoms": 33, "thickness_A": 15.6, "surface_cell": {"a": 3.92, "b": 10.87, "gamma": 79.6}}}, "ground_state": {"method": "r²SCAN", "program": "dft", "energy_above_hull_meV_per_atom": 49, "magnetic_order": "none"}, "notes_on_the_results": {"notes": ["Once relaxed, the slab seems to have an electric field inside, which tilts its levels from one face to the other. So its levels are unreliable, and aren't given as values.", "The surface energy isn't converged with thickness: a thinner slab gives 0.42 J/m².", "The values leave out spin–orbit coupling, which takes the crystal's gap from 0.91 to 0.38 eV, and can move both band edges. If it inverts the bands, the real face may have states that cross the gap.", "Another cut of this face gives 0.49 J/m², as the mean of its two sides."]}, "run_times": {"this_property": ["The learned potential PET-OMat, first guess at the structure, which DFT may not use (11 atoms): 10 s on 4 vCPUs (AMD EPYC).", "The learned potential PET-OMat, screening and relaxations of candidate slabs, 5 runs (at most 128 atoms): from 65 s (1 face) to 5.3 min (13 faces) on 16 vCPUs (AMD EPYC), summing to 10 min.", "r²SCAN single point, 34 runs: from 13 s (22 atoms, 120 k-points) to 5.8 min (110 atoms, 28 k-points, cell with vacuum) on 16 vCPUs (AMD EPYC), summing to 50 min.", "r²SCAN single point, 7 runs: from 35 s (11 atoms, 320 k-points) to 72 s (11 atoms, 208 k-points) on 4 vCPUs, summing to 5.5 min.", "r²SCAN relaxation in a fixed cell, 7 runs (cell with vacuum): from 39 s (22 atoms, 18 k-points, 8 steps) to 8.4 min (110 atoms, 6 k-points, 13 steps) on 16 vCPUs (AMD EPYC), summing to 17 min.", "r²SCAN single point with band energies, 3 runs (cell with vacuum): from 62 s (33 atoms, 24 k-points, bands at 24 k-points) to 6.3 min (110 atoms, 12 k-points, bands at 17 k-points) on 16 vCPUs (AMD EPYC), summing to 8.5 min.", "r²SCAN single point with band energies, 2 runs (11 atoms, bands at 1 k-point): 23 s (96 k-points) and 25 s (80 k-points) on 4 vCPUs (AMD EPYC).", "HSE06 single point with band energies (11 atoms, 80 k-points, bands at 5 k-points): 1.8 min on 16 vCPUs (AMD EPYC).", "HSE06 single point, 2 runs (22 atoms, 10 k-points, cell with vacuum): 10 to 12 min each on 16 vCPUs (AMD EPYC).", "Together these used 30 vCPU-hours.", "These runs were for 11 cuts of its faces together."]}}